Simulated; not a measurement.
{"formula": "La2TiVO6", "space_group": "P2_1/c", "property": "electric field gradients and quadrupole couplings", "method": {"name": "r²SCAN+U (U = 1.4 eV on Ti and 1 eV on V)", "program": "dft", "known_error": "In our tests on 74 crystals, none a known magnet or with a U, 83 quadrupole couplings lay typically 10% from the measured ones, but small ones can be far off, and in four salts with nearly degenerate d orbitals Fe's Mössbauer splittings were mostly 1.6 to 3 times too large."}, "notes": ["The gradients are for atoms at rest. Vzz is the tensor's principal value of largest size. A coupling is the size of eQVzz/h, for the isotope's tabulated quadrupole moment Q (Stone, IAEA, INDC(NDS)-0833, 2021). A site's number counts its element's sites in the structure's order.", "The gradients are those of the magnetic state, whose order, uneven filling of the orbitals or slight distortion can give a site a gradient or an asymmetry that the structure's symmetry forbids. Where it makes a site's atoms differ, the largest is given. An NQR line leaves out the hyperfine field of that order, which would split it.", "The remaining notes are on the crystal's structure and ground state.", "In our tests on oxides, the gap in r²SCAN with a U missed measured ones by 0.5 eV on average, and was about as often too wide as too narrow.", "r²SCAN+U can choose the wrong magnetic order, or give one to a crystal that really has none."], "caution": "Some of these results are doubtful; see the notes after them.", "values": {"sites": {"La": {"Vzz_1e21_V_per_m2": -10.9, "asymmetry": 0.41, "isotope": "139La", "quadrupole_coupling_size_MHz": 54.4, "highest_NQR_line_MHz": 11.4}, "Ti": {"Vzz_1e21_V_per_m2": -0.57, "asymmetry": 0.71, "isotope": "49Ti", "quadrupole_coupling_size_MHz": 3.39, "highest_NQR_line_MHz": 0.687}, "V": {"Vzz_1e21_V_per_m2": 0.42, "asymmetry": 0.3, "Vzz_axis": "at 65° to its shortest bond (to O)", "isotope": "51V", "quadrupole_coupling_size_MHz": 0.528, "highest_NQR_line_MHz": 0.112}, "O1": {"Vzz_1e21_V_per_m2": -1.8, "asymmetry": 0.45, "isotope": "17O", "quadrupole_coupling_size_MHz": 1.11, "highest_NQR_line_MHz": 0.323}, "O2": {"Vzz_1e21_V_per_m2": -1.69, "asymmetry": 0.41, "isotope": "17O", "quadrupole_coupling_size_MHz": 1.04, "highest_NQR_line_MHz": 0.304}, "O3": {"Vzz_1e21_V_per_m2": 1.3, "asymmetry": 1.0, "isotope": "17O", "quadrupole_coupling_size_MHz": 0.802, "highest_NQR_line_MHz": 0.212}}}, "structure": {"cell": {"a": 5.577, "b": 5.636, "c": 9.668, "beta": 125.15}, "sites": [["La", "4e", 0.2431, 0.0389, 0.7506], ["Ti", "2a", 0, 0, 0], ["V", "2d", 0.5, 0, 0.5], ["O", "4e", 0.1579, 0.2184, 0.4562], ["O", "4e", 0.2396, 0.7032, 0.4586], ["O", "4e", 0.3223, 0.0203, 0.2419]], "relaxed_in": "r²SCAN+U (U = 1.4 eV on Ti and 1 eV on V)", "starting_structure": "a calculated one from the Alexandria database"}, "ground_state": {"method": "r²SCAN+U", "program": "dft", "energy_above_hull_meV_per_atom": 0, "magnetic_order": "antiferromagnetic"}, "notes_on_the_results": {"notes": ["By Löwdin's projections, V's d orbitals hold 3.54 electrons, and dxy + dx²−y² − (dxz + dyz)/2 − dz² is +0.01, with z along the axis of Vzz. These counts move charge from anions to cations, so they compare only between sites with like neighbours, and to about 0.03 electron. A positive imbalance makes Vzz more positive, but uneven p orbitals, which aren't counted, often outweigh it.", "Where the asymmetry is near 1, Vzz's sign and axis say little.", "The remaining notes are on the crystal's structure and ground state.", "The lowest calculated mixture of competing phases rests on the fitted energy of V, with which that metal's compounds are usually off by 0.1 eV for each of its atoms, and seldom by over 0.3. Alloys and other metal-rich compounds of V are left out in r²SCAN+U, and one of them might lower the mixture."]}, "run_times": {"this_property": ["r²SCAN+U single point with electric field gradients (20 atoms, 150 k-points, spin-polarised): 43 s on 16 vCPUs (AMD EPYC).", "r²SCAN+U single point (20 atoms, 150 k-points, spin-polarised): 58 s on 16 vCPUs (AMD EPYC).", "Together these used 27 vCPU-minutes."]}}